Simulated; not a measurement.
{"formula": "BaCaPtGa", "space_group": "Amm2", "property": "relaxed structure and formation energy", "method": {"name": "r²SCAN", "program": "our DFT code", "known_error": "On alloys and other crystals with few anions or none in our tests, it missed measured formation enthalpies by 0.05 eV per atom and volumes by 1.5% on average. Its competing phases and elements may have used any of our builds. Put on one zero, their energies agreed within 0.13 meV per atom in nine of ten, but about one magnetic run in fifty ended in another state."}, "notes": ["A learned potential took the relaxation's first steps, and DFT finished it. No distortion of lower symmetry was looked for, except any that an order of spins or orbitals brings, so the crystal may be unstable against one.", "The values with spin–orbit coupling rest on a further run, with no atom moved. All the others leave it out. In our tests on six compounds, our DFT code and VASP differed by 0.01 eV per atom on average in the coupling's effect on the formation energy.", "The hull is built from a list of measured and predicted phases of these elements, in the same method. Most of those were relaxed by a learned potential and then loosely by DFT, which in a few left the potential's cell as it was.", "In our tests the cohesive energies of 22 transition metals missed by 0.4 eV per atom on average, and a compound carries its elements' errors in proportion.", "The states at the Fermi level are averaged over about 0.1 eV.", "The formation energy is relative to bcc Ba, fcc Ca, fcc Pt and α-Ga.", "Our list of phases has no other structure of this formula, so none was compared."], "structure": {"cell": {"a": 4.423, "b": 4.437, "c": 12.281}, "sites": [["Ba", "2a", 0, 0, 0], ["Ca", "2b", 0.5, 0, 0.2703], ["Pt", "2b", 0.5, 0, 0.6159], ["Ga", "2a", 0, 0, 0.7121]], "relaxed_in": "r²SCAN", "before_relaxation": {"source": "a calculated one from the Alexandria database", "space_group": "Amm2", "cell": {"a": 4.489, "b": 4.397, "c": 12.382}, "sites": [["Ba", "2a", 0, 0, 0], ["Ca", "2b", 0.5, 0, 0.2722], ["Pt", "2b", 0.5, 0, 0.6153], ["Ga", "2a", 0, 0, 0.7128]]}}, "values": {"formation_energy_eV_per_atom": -0.722, "energy_above_hull_meV_per_atom": 86, "cohesive_energy_eV_per_atom": 3.88, "band_gap_eV": 0.0, "states_at_fermi_level_per_eV_per_atom": 0.57, "unenhanced_sommerfeld_coefficient_mJ_per_K2_per_mol_of_atoms": 1.34, "density_g_per_cm3": 6.09, "volume_Å3_per_atom": 30.13, "magnetic_order": "none", "formation_energy_with_spin_orbit_eV_per_atom": -0.702, "band_gap_with_spin_orbit_eV": 0.0, "states_at_fermi_level_with_spin_orbit_per_eV_per_atom": 0.6, "dimensions_of_bonding": 3, "is_polar": true, "nearest_neighbours_Å": {"Pt–Ga": 2.51, "Ca–Pt": 2.92, "Ba–Ga": 3.42}, "neighbours": {"Ba": "3 Ga (2 at 3.42 and 1 at 3.54 Å), 4 Pt at 3.44 Å and 6 Ca (2 at 3.99 and 4 at 4.22 Å)", "Ca": "2 Pt at 2.92 Å (99° apart), 4 Ga at 3.21 Å and 6 Ba (2 at 3.99 and 4 at 4.22 Å)", "Pt": "2 Ga at 2.51 Å (124° apart), 2 Ca at 2.92 Å and 4 Ba at 3.44 Å", "Ga": "2 Pt at 2.51 Å (124° apart), 4 Ca at 3.21 Å and 3 Ba (2 at 3.42 and 1 at 3.54 Å)"}, "lowest_mixture_of_other_formulas": [{"formula": "Ca3Pt2Ga2", "space_group": "Pbcm", "share_of_atoms": 0.583, "formation_energy_eV_per_atom": -0.936, "structure_is_from": "the Materials Project"}, {"formula": "Ba2Pt", "space_group": "R-3m", "share_of_atoms": 0.25, "formation_energy_eV_per_atom": -0.723, "structure_is_from": "Alexandria"}, {"formula": "Ba8Ga7", "space_group": "P2_13", "share_of_atoms": 0.096, "formation_energy_eV_per_atom": -0.468, "structure_is_from": "the Materials Project"}, {"formula": "Ba5Ga6", "space_group": "P6_3/mcm", "share_of_atoms": 0.07, "formation_energy_eV_per_atom": -0.515, "structure_is_from": "the Materials Project"}], "energy_above_that_mixture_meV_per_atom": 86}, "notes_on_the_results": {"notes": ["No moments survive from a start with parallel spins."]}, "run_times": {"relaxation_and_ground_state": ["The learned potential PET-MAD, first guess at the structure, which DFT may not use (4 atoms): 11 s on 4 vCPUs (AMD EPYC).", "Our DFT code, r²SCAN single point, 3 runs (4 atoms): from 8 s (256 k-points, light settings) to 16 s (72 k-points, spin-polarised) on 4 vCPUs, summing to 38 s.", "Our DFT code, r²SCAN relaxation (4 atoms, 288 k-points, 5 steps): 17 s on 4 vCPUs (AMD EPYC).", "Our DFT code, r²SCAN relaxation (4 atoms, 1,760 k-points, 5 steps): 29 s on 16 vCPUs (Intel Xeon).", "Our DFT code, r²SCAN single point with band energies (4 atoms, 420 k-points, bands at 304 k-points): 15 s on 4 vCPUs (AMD EPYC).", "Our DFT code, r²SCAN single point with density of states (4 atoms, 1,500 k-points): 17 s on 16 vCPUs (AMD EPYC).", "Our DFT code, r²SCAN+SOC single point with density of states (4 atoms, 1,500 k-points): 37 s on 16 vCPUs (AMD EPYC).", "Together these used 28 vCPU-minutes."]}}